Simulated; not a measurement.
{"formula": "Li2Pb3USe6", "space_group": "C2/m", "property": "altermagnetism and spin splitting", "method": {"name": "r²SCAN+rVV10", "program": "dft", "known_error": "Its classing of a given order agreed with a second analysis for all 137 antiferromagnets in our tests, so it is as sure as the calculated order and structure."}, "notes": ["These values belong to the calculated collinear order, which may well not be the real one, and another order would have others.", "The values leave out spin–orbit coupling.", "The remaining notes are on the crystal's structure and ground state.", "A partly filled 5f shell has several states in r²SCAN, and a calculation can end in one that is up to 0.1 eV per atom above the lowest, with another gap and another ranking of the magnetic orders.", "The moments on uranium are the spins alone, without the orbital moment, which opposes the spin and is usually as large or larger. The real moments on uranium, and their order, may be quite different, or they may vanish.", "r²SCAN puts the filled 5f levels of uranium too high and the empty ones too low, so the real gap may be much wider than r²SCAN's.", "r²SCAN+rVV10 can choose the wrong magnetic order, or give one to a crystal that really has none."], "caution": "The crystal's structure or ground state is in some doubt; see the notes after the results.", "values": {"is_altermagnet": false, "largest_spin_moment_within_a_sphere_μB": 2.01}, "structure": {"cell": {"a": 7.18, "b": 12.425, "c": 7.395, "beta": 108.55}, "sites": [["Li", "4g", 0, 0.172, 0], ["Pb", "2c", 0, 0, 0.5], ["Pb", "4h", 0, 0.3343, 0.5], ["U", "2b", 0, 0.5, 0], ["Se", "4i", 0.2521, 0, 0.2367], ["Se", "8j", 0.2394, 0.337, 0.2234]], "relaxed_in": "r²SCAN+rVV10", "starting_structure": "a calculated one from the Alexandria database"}, "ground_state": {"method": "r²SCAN+rVV10", "program": "dft", "energy_above_hull_meV_per_atom": 24, "magnetic_order": "antiferromagnetic", "kind_of_order_is_decided_in_this_method": false}, "notes_on_the_results": {"notes": ["In the calculated order, spins are opposed in 2/3 of the U–U pairs at 7.18 Å and in all at 7.40 Å. The real crystal's pattern can be another.", "It isn't an altermagnet, since a translation takes one spin's atoms to the other's, which makes the two spins' bands the same at every k-point. None of the orders that were searched is one.", "The remaining notes are on the crystal's structure and ground state.", "The magnetic order is undecided, since the lowest states are too close to rank with confidence. The spins lie 7.2 Å or more apart and hardly couple, so they would be paramagnetic at all but the lowest temperatures.", "The gap depends on the order: in r²SCAN+rVV10 and on the same k-points, another state, with a net moment of 2.0 μB per formula unit, has a gap that is 0.23 eV narrower.", "The ground state's band edges weren't searched for again with spin–orbit coupling, so its gap with that may be too wide."]}}